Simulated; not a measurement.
{"formula": "K3NpCl7", "space_group": "Cm", "property": "effective masses", "method": {"name": "r²SCAN+rVV10 without spin–orbit coupling or phonons, as the bare bands' conductivity masses, averaged over each edge's carriers at 300 K", "program": "The DFT code and BoltzTraP2 26.3.1"}, "notes": ["A carrier's mass is the harmonic mean over directions.", "The distance to the next band is the least at one k-point, among the states within 0.1 eV of the edge.", "A density-of-states mass is that of one band with both spins which would hold as many carriers.", "The moments are held in their order, which a real crystal may have lost at 300 K. Another order, even of nearly the same energy, can halve or double a heavy mass.", "Values are capped at 50 mₑ. A heavier mass is only rough, and the interpolation's noise can make it far too light.", "In reality an actinide's 5f bands are much changed by spin–orbit coupling and by correlation, which are left out, so the figures for any edge that is made of them are only a rough guide.", "Coordinates of k are in the reciprocal axes of the conventional cell.", "The remaining notes are on the crystal's structure and ground state.", "A partly filled 5f shell has several states in r²SCAN, and a calculation can end in one that is up to 0.1 eV per atom above the lowest, with another gap and another ranking of the magnetic orders.", "The ground state's moments on neptunium are the spins alone, without the orbital moments that spin–orbit coupling brings. The real moments on neptunium, and their order, may be quite different, or they may vanish.", "r²SCAN puts the filled 5f levels of neptunium too high and the empty ones too low, so the real gap may be much wider than r²SCAN's, as it was by 1.5 to 2 eV in our tests of three dioxides.", "With spin–orbit coupling a gap in r²SCAN+rVV10 is usually too narrow, so it needn't be nearer the real one than the gap without.", "r²SCAN+rVV10 can choose the wrong magnetic order, or give one to a crystal that really has none."], "caution": "Some of these results are doubtful; see the notes after them.", "values": {"electron_mass_mₑ": "over 50", "electron_masses_by_direction_mₑ": {"along b": "over 50", "at 10° from c": "over 50", "at 10° from the normal to the bc plane": "over 50"}, "electron_density_of_states_mass_mₑ": 21, "effective_density_of_conduction_states_at_300_K_per_cm3": 2.4e+21, "conduction_bottom_at": "zone-boundary point k = (1, 0, −0.5)", "distance_to_the_next_conduction_band_of_its_spin_eV": 0.0, "distance_to_the_conduction_bottom_of_the_other_spin_eV": 0.75, "hole_mass_mₑ": "over 50", "hole_masses_by_direction_mₑ": {"at 18° from the normal to the ab plane": 49, "along b": "over 50", "at 18° from a": "over 50"}, "hole_density_of_states_mass_mₑ": 17, "effective_density_of_valence_states_at_300_K_per_cm3": 1.7e+21, "valence_top_at": "zone-boundary point k = (0, 0, 0.5)", "distance_to_the_next_valence_band_of_its_spin_eV": 0.0, "distance_to_the_valence_top_of_the_other_spin_eV": 0.31}, "structure": {"cell": {"a": 10.392, "b": 9.675, "c": 8.201, "beta": 123.45}, "sites": [["K", "2a", 0, 0, 0], ["K", "4b", 0.0074, 0.2679, 0.5136], ["Np", "2a", 0.4509, 0, 0.974], ["Cl", "2a", 0.1249, 0, 0.7374], ["Cl", "2a", 0.3506, 0, 0.2165], ["Cl", "2a", 0.6465, 0, 0.8586], ["Cl", "4b", 0.1366, 0.3112, 0.2346], ["Cl", "4b", 0.3608, 0.2291, 0.7534]], "relaxed_in": "r²SCAN+rVV10", "starting_structure": "a calculated one from the Alexandria database"}, "ground_state": {"method": "r²SCAN+rVV10", "program": "dft", "energy_above_hull_meV_per_atom": 34, "magnetic_order": "ferromagnetic", "kind_of_order_is_decided_in_this_method": false}, "notes_on_the_results": {"notes": ["The conduction band comes within 0.02 eV of its bottom at the zone-boundary point k = (0, 0, 0.5) too.", "Electrons, whose edge lies at the zone-boundary point k = (1, 0, −0.5): 81 mₑ along b, 100 at 10° from c and 130 at 10° from the normal to the bc plane, with a harmonic mean of 100. Their band comes within 0.02 eV of that edge at the zone-boundary point k = (0, 0, 0.5), where the gap counts as direct. Their density-of-states mass, that of one band with both spins which would hold as many carriers as all their valleys do, is 20.8 mₑ. At the edge's own wavevector, the next band of its spin lies 0.03 eV higher. Among the states within 0.1 eV of the edge, that vertical distance falls to zero. The other spin's edge lies about 0.75 eV higher.", "Holes, whose edge lies at the zone-boundary point k = (0, 0, 0.5): 49.3 mₑ at 18° from the normal to the ab plane, 72 along b and 80 at 18° from a, with a harmonic mean of 64. Their density-of-states mass, that of one band with both spins which would hold as many carriers as all their valleys do, is 16.9 mₑ. At the edge's own wavevector, the next band of its spin lies 0.05 eV lower. Among the states within 0.1 eV of the edge, that vertical distance falls to zero. The other spin's edge lies about 0.31 eV lower.", "The gap of these bands, 1.66 eV, is well under HSE06's, 3.21, so their edges may be other states than the real ones, or have other shapes.", "The interpolation failed our checks on a uniform k-mesh of 180 points, so these masses are from one of 420, with any finer points near the band edges.", "The remaining notes are on the crystal's structure and ground state.", "The magnetic order is undecided, since the lowest states are too close to rank with confidence. The spins lie 7.1 Å or more apart and hardly couple, so they would be paramagnetic at all but the lowest temperatures."], "on_the_method": {"known_error": "We have no test on magnets or on bands as narrow as its electrons' and holes', whose masses depend strongly on the functional, and whose real carriers often hop as small polarons."}}, "run_times": {"this_property": ["r²SCAN+rVV10 single point with band energies, 9 runs (11 atoms, 128 k-points, spin-polarised): from 64 s (bands at 1 k-point) to 3.5 min (bands at 295 k-points) on 16 vCPUs (Intel Xeon), summing to 21 min.", "BoltzTraP2, band interpolation and Boltzmann transport, 2 runs (11 atoms, 11 bands): 4 s (374 irreducible k-points) and 5 s (64 irreducible k-points) on 4 vCPUs (AMD EPYC).", "Together these used 5.5 vCPU-hours."]}}